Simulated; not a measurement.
{"formula": "As2Se3", "space_group": "C2/m", "property": "effective masses", "method": {"name": "r²SCAN+rVV10 without spin–orbit coupling or phonons, as the bare bands' conductivity masses, averaged over each edge's carriers at 300 K", "program": "The DFT code and BoltzTraP2 26.3.1", "known_error": "Our tests don't cover masses that fail their checks, or that are from a gap under 0.1 eV."}, "notes": ["The remaining notes are on the crystal's structure and ground state.", "The measured crystal that matches it was made under high pressure, and may be only metastable at normal pressure.", "A real form can lie above another if it is made at high pressure or temperature. DFT can also misrank two forms, as r²SCAN puts rutile above anatase, and hcp Co above bcc."], "caution": "Some of these results are doubtful; see the notes after them.", "structure": {"cell": {"a": 13.679, "b": 3.734, "c": 9.502, "beta": 94.74}, "sites": [["As", "4i", 0.1154, 0, 0.4328], ["As", "4i", 0.2955, 0, 0.8623], ["Se", "4i", 0.1309, 0, 0.9661], ["Se", "4i", 0.2728, 0, 0.3346], ["Se", "4i", 0.4665, 0, 0.7111]], "relaxed_in": "r²SCAN+rVV10", "starting_structure": "a measured one from the Crystallography Open Database"}, "values": {"electron_mass_mₑ": null, "hole_mass_mₑ": null}, "ground_state": {"method": "r²SCAN+rVV10", "program": "dft", "energy_above_hull_meV_per_atom": 14, "magnetic_order": "none"}, "notes_on_the_results": {"notes": ["Carrier masses, by BoltzTraP2 on the DFT code's bands in r²SCAN+rVV10 without spin–orbit coupling, whose gap is 0.77 eV. They are averaged over the carriers in all of a band edge's valleys at 300 K, with one relaxation time. Below, k is in the reciprocal axes of the conventional cell. The figures in these notes are only a guide, and aren't given as values.", "Electrons, whose edge lies at a point near k = (0.35, 0, −0.45): 0.11 mₑ along b, 0.18 at 10° from the normal to the ab plane and 2.17 at 10° from a, with a harmonic mean of 0.20. Their band comes within 0.02 eV of that edge at the zone-boundary point k = (1, 0, −0.5). Their density-of-states mass, with all bands and valleys, is 0.69 mₑ. At the edge's own wavevector, the next band lies 0.33 eV higher. Among the states within 0.1 eV of the edge, that vertical distance falls to about 0.13 eV.", "Holes, whose edge lies at a point near k = (0.92, 0.18, 0): 0.34 mₑ along b, 0.64 at 5° from the normal to the ab plane and 1.87 at 5° from a, with a harmonic mean of 0.59. Their density-of-states mass, with all bands and valleys, is 1.97 mₑ. At the edge's own wavevector, the next band lies 0.47 eV lower. Among the states within 0.1 eV of the edge, that vertical distance falls to about 0.17 eV.", "These masses aren't settled, since they fail our usual checks: an interpolated band edge lies 15 meV from the calculated one.", "The remaining notes are on the crystal's structure and ground state.", "The crystal lies 14 meV per atom above another structure of this formula, a measured one (COD 9011471) in space group P2_1/c, whose strongest bonds, judged by their lengths, form layers.", "At its size, the gap in r²SCAN+rVV10 is typically 20 to 40% too narrow, by our tests, and can be under half the real one."]}, "run_times": {"this_property": ["r²SCAN+rVV10 single point with band energies, 6 runs (10 atoms, 108 k-points): from 7 s (bands at 64 k-points) to 23 s (bands at 320 k-points) on 16 vCPUs (AMD EPYC), summing to 1.7 min.", "r²SCAN+rVV10 single point with band energies (10 atoms, 108 k-points, bands at 2 k-points): 37 s on 4 vCPUs (Intel Xeon).", "BoltzTraP2, band interpolation and Boltzmann transport (10 atoms, 4 bands, 595 irreducible k-points): 34 s on 4 vCPUs (AMD EPYC).", "Together these used 32 vCPU-minutes."]}}